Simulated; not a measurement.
{"formula": "Ni6GaSb", "space_group": "P4/mmm", "property": "orbital make-up of the electronic states", "method": {"name": "r²SCAN, with Löwdin's projections of the states", "program": "our DFT code", "known_error": "In our tests on 61 crystals, our DFT code and VASP agreed within 0.05 eV on a centre and 1 point on a share nine times in ten, but another choice of orbitals often changes a share by 10 to 60% of itself, and typically moves a centre by 0.1 eV, or by 0.3 for an early metal's d and 0.7 for a metal's p."}, "notes": ["Our DFT code projects the states on free atoms' orbitals, made orthogonal by Löwdin's method, and our own script averages over energy, so counts and shares are approximate.", "A shell's centre is the mean energy of the middle 80% of its filled states, over all its element's atoms, and its marks are the means around their 10% and 90% points. Its count includes its share of the bonds, so a formally empty shell has one too.", "Energies are from the Fermi level, and states are counted down to −12 eV, or −17 for Ga 4s, Ga 4p, Sb 5s and Sb 5p. A shell may have gaps between its marks, so its centre is a mean and needn't be a level. Weight in a distant band can pull a mark far out, and the centre too.", "Densities of states are of both spins, and are converged to about 5%, except beside narrow peaks and in dips. Those at the Fermi level are averaged over about 0.1 eV, so beside a steep edge they take in its tail.", "The rest of the states lies in shells that aren't named, such as most elements' outer s, or in no orbital, as between the atoms. Most metals' empty p shells aren't projected on, so their neighbours' counts and shares take in part of that weight.", "These states are calculated without spin–orbit coupling, which would split Sb 5p."], "caution": "The crystal's structure or ground state is in some doubt; see the notes after the results.", "values": {"filled_shells": {"Ni 3d": {"electrons_per_atom": 8.9, "centre_eV": -1.93, "lower_mark_eV": -3.8, "upper_mark_eV": -0.7}, "Ga 4s": {"electrons_per_atom": 1.3, "centre_eV": -7.47, "lower_mark_eV": -9.6, "upper_mark_eV": -2.5}, "Ga 4p": {"electrons_per_atom": 2.5, "centre_eV": -4.31, "lower_mark_eV": -7.4, "upper_mark_eV": -2.0}, "Sb 5s": {"electrons_per_atom": 1.6, "centre_eV": -10.92, "lower_mark_eV": -12.8, "upper_mark_eV": -3.9}, "Sb 5p": {"electrons_per_atom": 3.5, "centre_eV": -5.49, "lower_mark_eV": -7.7, "upper_mark_eV": -2.6}}, "states_at_the_fermi_level_per_eV_per_atom": 0.61, "mean_states_per_eV_per_atom_in_ranges_from_the_fermi_level": {"−1.5 to 0 eV": 2.04, "−0.3 to 0 eV": 0.63, "0 to 0.3 eV": 0.38, "0 to 1.5 eV": 0.45}, "shares_at_the_fermi_level_percent": {"Ni 3d": 95, "Sb 5p": 2, "Ga 4p": 1, "the rest": 1}, "states_at_the_fermi_level_per_eV_per_atom_of_its_element": {"Ni 3d": 0.77, "Ga 4s": 0.003, "Ga 4p": 0.054, "Sb 5s": 0.002, "Sb 5p": 0.11}}, "structure": {"cell": {"a": 3.623, "c": 7.188}, "sites": [["Ni", "1a", 0, 0, 0], ["Ni", "1b", 0, 0, 0.5], ["Ni", "4i", 0, 0.5, 0.2397], ["Ga", "1c", 0.5, 0.5, 0], ["Sb", "1d", 0.5, 0.5, 0.5]], "relaxed_in": "r²SCAN", "starting_structure": "a calculated one from the Alexandria database"}, "ground_state": {"method": "r²SCAN", "program": "our DFT code", "energy_above_hull_meV_per_atom": 6, "magnetic_order": "antiferromagnetic", "kind_of_order_is_decided_in_this_method": false}, "notes_on_the_results": {"notes": ["Within 1.5 eV of the Fermi level the density of states, per eV and atom and averaged over about 0.1 eV, is highest (3.43) at −1.30 eV. It stays above half of that from −1.63 to −0.63 eV, which reaches beyond those 1.5 eV. Within 1.5 eV of the Fermi level it is lowest (0.31) at +0.20 eV.", "The remaining notes are on the crystal's structure and ground state.", "The magnetic order is undecided, since the lowest states are too close to rank with confidence. DFT often gives a metal weak moments that the real one lacks, so this one's may not be real."]}, "run_times": {"this_property": ["Our DFT code, r²SCAN single point with density of states (16 atoms, 300 k-points, 1,620-point k-mesh for the density of states, spin-polarised): 49 s on 16 vCPUs (AMD EPYC)."]}}